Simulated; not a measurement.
{"formula": "V2PdPt9", "space_group": "P4/mmm", "property": "relaxed structure and formation energy", "method": {"name": "r²SCAN", "program": "our DFT code", "known_error": "On magnetic metals in our tests, it missed measured formation enthalpies by 0.08 eV per atom and volumes by 2% on average. Its competing phases and elements may have used any of our builds. Put on one zero, their energies agreed within 0.13 meV per atom in nine of ten, but about one magnetic run in fifty ended in another state."}, "notes": ["A learned potential took the relaxation's first steps, and DFT finished it. No distortion of lower symmetry was looked for, except any that an order of spins or orbitals brings, so the crystal may be unstable against one.", "The values with spin–orbit coupling rest on a further run, with no atom moved and the spins started along c. All the others leave it out. In our tests on six compounds, our DFT code and VASP differed by 0.01 eV per atom on average in the coupling's effect on the formation energy.", "The hull is built from a list of measured and predicted phases of these elements, in the same method. Most of those were relaxed by a learned potential and then loosely by DFT, which in a few left the potential's cell as it was.", "In our tests the cohesive energies of 22 transition metals missed by 0.4 eV per atom on average, and a compound carries its elements' errors in proportion.", "The states at the Fermi level are averaged over about 0.1 eV.", "A label such as Pt1 counts that element's sites, in the structure's order.", "The formation energy is relative to bcc V, fcc Pd (ferromagnetic in r²SCAN, unlike the real metal; the moments lower that metal by about 10 meV per Pd atom) and fcc Pt.", "Our list of phases has no other structure of this formula, so none was compared.", "r²SCAN can give a metal moments that are too large, or that the real one lacks, and can choose the wrong order."], "values": {"formation_energy_eV_per_atom": -0.395, "energy_above_hull_meV_per_atom": 0, "cohesive_energy_eV_per_atom": 5.78, "band_gap_eV": 0.0, "states_at_fermi_level_per_eV_per_atom": 0.94, "unenhanced_sommerfeld_coefficient_mJ_per_K2_per_mol_of_atoms": 2.21, "density_g_per_cm3": 18.27, "volume_Å3_per_atom": 14.87, "magnetic_order": "antiferromagnetic", "kind_of_order_is_decided_in_this_method": true, "net_moment_μB_per_formula_unit": 0.0, "formation_energy_with_spin_orbit_eV_per_atom": -0.382, "band_gap_with_spin_orbit_eV": 0.0, "states_at_fermi_level_with_spin_orbit_per_eV_per_atom": 0.96, "dimensions_of_bonding": 3, "is_polar": false, "nearest_neighbours_Å": {"V–Pt": 2.66, "Pt–Pt": 2.73, "Pd–Pt": 2.75}, "neighbours": {"V": "12 Pt (4 at 2.66, 4 at 2.75 and 4 at 2.81 Å) [cuboctahedron]", "Pd": "12 Pt (4 at 2.75 and 8 at 2.82 Å) [cuboctahedron]", "Pt1": "4 Pd at 2.75 Å and 8 Pt at 2.82 Å [cuboctahedron]", "Pt2": "8 Pt (4 at 2.73 and 4 at 2.75 Å) and 4 V at 2.81 Å [cuboctahedron]", "Pt3": "8 Pt (4 at 2.73 and 4 at 2.74 Å) and 4 V at 2.75 Å [cuboctahedron]", "Pt4": "2 V at 2.66 Å, 8 Pt (2 at 2.74, 4 at 2.75 and 2 at 2.82 Å) and 2 Pd at 2.82 Å [cuboctahedron]"}, "shortest_distances_of_other_pairs_Å": {"V–Pd": 3.86, "V–V": 3.89, "Pd–Pd": 3.89}, "lowest_mixture_of_other_formulas": [{"formula": "V3PdPt12", "space_group": "P4/mmm", "share_of_atoms": 0.667, "formation_energy_eV_per_atom": -0.423, "structure_is_by_analogy": true}, {"formula": "VPdPt6", "space_group": "P4/mmm", "share_of_atoms": 0.333, "formation_energy_eV_per_atom": -0.323, "structure_is_from": "Alexandria"}], "energy_above_that_mixture_meV_per_atom": -5}, "structure": {"cell": {"a": 3.892, "c": 11.783}, "sites": [["V", "2g", 0, 0, 0.3274], ["Pd", "1a", 0, 0, 0], ["Pt", "1c", 0.5, 0.5, 0], ["Pt", "2e", 0, 0.5, 0.5], ["Pt", "2h", 0.5, 0.5, 0.337], ["Pt", "4i", 0, 0.5, 0.1735]], "relaxed_in": "r²SCAN", "before_relaxation": {"source": "a calculated one from the Alexandria database", "space_group": "P4/mmm", "cell": {"a": 3.932, "c": 11.782}, "sites": [["V", "2g", 0, 0, 0.3261], ["Pd", "1a", 0, 0, 0], ["Pt", "1c", 0.5, 0.5, 0], ["Pt", "2e", 0, 0.5, 0.5], ["Pt", "2h", 0.5, 0.5, 0.3376], ["Pt", "4i", 0, 0.5, 0.1754]]}}, "notes_on_the_results": {"notes": ["The relaxed crystal is itself among the listed phases, one from Alexandria."]}, "run_times": {"relaxation_and_ground_state": ["The learned potential PET-OMat, first guess at the structure, which DFT may not use (12 atoms): 9 s on 4 vCPUs (AMD EPYC).", "Our DFT code, r²SCAN single point, 4 runs (12 atoms): from 15 s (256 k-points, light settings) to 50 s (256 k-points, spin-polarised, light settings) on 4 vCPUs, summing to 1.9 min.", "Our DFT code, r²SCAN single point, 12 runs (spin-polarised): from 10 s (12 atoms, 486 k-points) to 31 s (24 atoms, 128 k-points, light settings) on 16 vCPUs, summing to 4.3 min.", "Our DFT code, r²SCAN relaxation, 4 runs (12 atoms, spin-polarised): from 13 s (196 k-points, 5 steps) to 42 s (486 k-points, 5 steps) on 16 vCPUs (AMD EPYC), summing to 92 s.", "Our DFT code, r²SCAN single point with band energies (12 atoms, 486 k-points, bands at 126 k-points, spin-polarised): 30 s on 16 vCPUs (AMD EPYC).", "Our DFT code, r²SCAN single point with density of states (12 atoms, 128 k-points, 1,024-point k-mesh for the density of states, spin-polarised): 27 s on 16 vCPUs (AMD EPYC).", "Our DFT code, r²SCAN+SOC single point with density of states (12 atoms, 128 k-points, 1,024-point k-mesh for the density of states): 52 s on 16 vCPUs (AMD EPYC).", "Together these used 2.2 vCPU-hours."]}}